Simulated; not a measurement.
{"formula": "Ca3ZnGa", "space_group": "Cmcm", "property": "Bader charges", "method": {"name": "r²SCAN, with Bader's analysis of the density", "program": "our DFT code", "known_error": "In our tests on over 100 crystals, our DFT code's and VASP's mean charges of an element differed by 0.01 e in the median, and by about 0.3 e at most, in perchlorates, where our DFT code's match a calculation with all the electrons."}, "notes": ["Sites are numbered by element in the order of the structure's list, and are given only where an element's atoms differ by 0.05 e or more.", "A Bader charge is not an oxidation state: in a salt it's usually smaller, and in an alloy it also counts how the atoms share the space.", "Our own script averages the atoms' charges, and gives any maximum of the density on a bond between two like atoms of a non-metal or metalloid to those atoms.", "Electrons between the atoms, as in an electride, count as an atom's unless the density has a maximum there."], "values": {"mean_charges_e": {"Ca": 1.21, "Zn": -1.64, "Ga": -2.0}, "charges_of_unlike_sites_e": {"Ca1": 1.17, "Ca2": 1.3, "Ca3": 1.17}, "mean_basin_volumes_Å3": {"Ca": 17.9, "Zn": 41.3, "Ga": 44.0}}, "structure": {"cell": {"a": 5.211, "b": 20.459, "c": 5.216}, "sites": [["Ca", "4c", 0, 0.0759, 0.25], ["Ca", "4c", 0, 0.2497, 0.25], ["Ca", "4c", 0, 0.4236, 0.25], ["Zn", "4c", 0, 0.6608, 0.25], ["Ga", "4c", 0, 0.8395, 0.25]], "relaxed_in": "r²SCAN", "starting_structure": "a calculated one from the Alexandria database"}, "ground_state": {"method": "r²SCAN", "program": "our DFT code", "energy_above_hull_meV_per_atom": 31, "magnetic_order": "none"}, "run_times": {"this_property": ["Our DFT code, r²SCAN single point with Bader charges (10 atoms, 320 k-points): 35 s on 4 vCPUs (AMD EPYC)."]}}